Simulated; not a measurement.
{"formula": "Ce2CrN3", "space_group": "Immm", "property": "band gap", "method": {"name": "HSE06, without phonons or spin–orbit coupling", "program": "dft", "known_error": "In our tests HSE06 left no gap in two magnets that are measured to have one of about 1 eV or more."}, "notes": ["The calculation keeps the crystal's symmetry, so it could miss a gap that needs orbitals or charges to order, or atoms to pair.", "The remaining notes are on the crystal's structure and ground state.", "r²SCAN leaves the 4f electron of trivalent Ce at the Fermi level, which can make an insulator a metal. A partly filled 4f shell has several states in r²SCAN, and a calculation can end in one that is up to 0.1 eV per atom above the lowest.", "r²SCAN can give a metal moments that are too large, or that the real one lacks, and can choose the wrong order."], "caution": "Some of these results are doubtful; see the notes after them.", "structure": {"cell": {"a": 3.425, "b": 3.831, "c": 12.476}, "sites": [["Ce", "4i", 0, 0, 0.354], ["Cr", "2a", 0, 0, 0], ["N", "2d", 0.5, 0, 0.5], ["N", "4i", 0, 0, 0.1662]], "relaxed_in": "r²SCAN", "starting_structure": "a calculated one from the Materials Project"}, "values": {"band_gap_eV": 0.0}, "ground_state": {"method": "r²SCAN", "program": "dft", "energy_above_hull_meV_per_atom": 0, "band_gap_eV": 0.0, "magnetic_order": "antiferromagnetic"}, "notes_on_the_results": {"notes": ["HSE06's state is the lower of two that were found with the d or f orbitals filled differently, by 2 meV per atom."]}, "run_times": {"this_property": ["HSE06 single point with band energies, 2 runs (12 atoms, 108 k-points, bands at 4 k-points, spin-polarised): 7.4 to 27 min each on 16 vCPUs (AMD EPYC).", "PBEsol+U single point, 3 runs (12 atoms, 20 k-points, spin-polarised): 9 to 36 s each on 4 vCPUs (AMD EPYC), summing to 56 s.", "PBEsol+U search for the lowest filling of the orbitals (12 atoms, 20 k-points, spin-polarised, light settings): 48 s on 4 vCPUs (AMD EPYC).", "Together these used 9.3 vCPU-hours."]}}